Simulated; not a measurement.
{"formula": "InNb4O5F", "space_group": "P4/mmm", "property": "plasma frequency and Fermi velocity", "method": {"name": "r²SCAN", "program": "The DFT code and BoltzTraP2 26.3.1", "known_error": "In our tests on 28 metals, its plasma frequencies missed the measured ones by 13% in the median and were mostly too high, most of all in the magnets Fe and FeSn, at 1.7 and 2.6 times the measured."}, "notes": ["BoltzTraP2 interpolated the bands from 354 irreducible k-points. The sums over the Fermi surface are at 300 K, without spin–orbit coupling. The plasma frequency is Drude's, unscreened. All electrons are taken to have one mean free path λ, which isn't calculated. Correlations that make electrons heavier are left out."], "values": {"plasma_frequency_eV": 2.54, "rms_fermi_velocity_1e5_m_per_s": 4.32, "resistivity_times_mean_free_path_1e-16_ohm_m2": 36.0, "lowest_plasma_frequency_eV": 0.77, "highest_plasma_frequency_eV": 3.06, "resistivity_times_mean_free_path_along_best_axis_1e-16_ohm_m2": 25.1, "resistivity_times_mean_free_path_along_worst_axis_1e-16_ohm_m2": 276}, "structure": {"cell": {"a": 4.168, "c": 8.497}, "sites": [["In", "1a", 0, 0, 0], ["Nb", "2e", 0, 0.5, 0.5], ["Nb", "2h", 0.5, 0.5, 0.2632], ["O", "1b", 0, 0, 0.5], ["O", "4i", 0, 0.5, 0.2534], ["F", "1c", 0.5, 0.5, 0]], "relaxed_in": "r²SCAN", "starting_structure": "a calculated one, made by putting other elements into a structure from the Materials Project or the Crystallography Open Database and relaxing it with the learned potential PET-OMat"}, "ground_state": {"method": "r²SCAN", "program": "dft", "energy_above_hull_meV_per_atom": 74, "magnetic_order": "none"}, "notes_on_the_results": {"notes": ["The plasma frequency is 3.06 eV in the ab plane and 0.77 along c, with a root mean square of 2.54. On their own k-mesh, these sums have 0.18 states per eV and atom at the Fermi level.", "The resistivity times λ is 25.1 × 10⁻¹⁶ Ω m² in the ab plane and 276 along c, with a harmonic mean of 36.0."]}, "run_times": {"this_property": ["r²SCAN single point with band energies, 5 runs (11 atoms, 294 k-points): from 12 s (bands at 60 k-points) to 30 s (bands at 354 k-points) on 4 vCPUs (Intel Xeon), summing to 1.9 min.", "BoltzTraP2, band interpolation and Boltzmann transport, 3 runs (11 atoms, 4 bands): from 3 s (60 irreducible k-points) to 3 s (354 irreducible k-points) on 4 vCPUs (Intel Xeon), summing to 9 s.", "Together these used 8.3 vCPU-minutes."]}}